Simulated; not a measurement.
{"formula": "Ba2GaAl3", "space_group": "Pmm2", "property": "plasma frequency and Fermi velocity", "method": {"name": "r²SCAN", "program": "The DFT code and BoltzTraP2 26.3.1", "known_error": "In our tests on 28 metals, its plasma frequencies missed the measured ones by 13% in the median and were mostly too high, most of all in the magnets Fe and FeSn, at 1.7 and 2.6 times the measured."}, "notes": ["BoltzTraP2 interpolated the bands from 3492 irreducible k-points. The sums over the Fermi surface are at 300 K, without spin–orbit coupling. The plasma frequency is Drude's, unscreened. All electrons are taken to have one mean free path λ, which isn't calculated. Correlations that make electrons heavier are left out.", "These are the figures of the magnetic order that is given, and can change much with that order."], "caution": "The crystal's structure or ground state is in some doubt; see the notes after the results.", "values": {"plasma_frequency_eV": 1.6, "rms_fermi_velocity_1e5_m_per_s": 2.64, "resistivity_times_mean_free_path_1e-16_ohm_m2": 60.9, "lowest_plasma_frequency_eV": 0.89, "highest_plasma_frequency_eV": 1.88, "resistivity_times_mean_free_path_along_best_axis_1e-16_ohm_m2": 44.7, "resistivity_times_mean_free_path_along_worst_axis_1e-16_ohm_m2": 142, "spin_polarisation_of_current_percent": 19}, "structure": {"cell": {"a": 4.533, "b": 5.158, "c": 7.867}, "sites": [["Ba", "1a", 0, 0, 0], ["Ba", "1c", 0.5, 0, 0.4949], ["Ga", "1b", 0, 0.5, 0.3309], ["Al", "1b", 0, 0.5, 0.6593], ["Al", "1d", 0.5, 0.5, 0.1679], ["Al", "1d", 0.5, 0.5, 0.8306]], "relaxed_in": "r²SCAN", "starting_structure": "a calculated one from the Alexandria database"}, "ground_state": {"method": "r²SCAN", "program": "dft", "energy_above_hull_meV_per_atom": 25, "magnetic_order": "ferrimagnetic"}, "notes_on_the_results": {"notes": ["The plasma frequency is 1.88 eV along a, 1.84 along c and 0.89 along b, with a root mean square of 1.60.", "The resistivity times λ is 44.7 × 10⁻¹⁶ Ω m² along a, 50.3 along c and 142 along b, with a harmonic mean of 60.9.", "The mean plasma frequency is 1.24 eV for the majority spin and 1.02 eV for the minority spin, which add in squares. In these sums the two spins have 0.28 and 0.15 states per eV and atom, with root-mean-square velocities of 2.53 and 2.83 × 10⁵ m/s. With one relaxation time, the current's spin polarisation is 19%, in favour of the majority spin.", "The remaining notes are on the crystal's structure and ground state.", "DFT often gives a metal weak moments that the real one lacks, so this one's may not be real."]}, "run_times": {"this_property": ["r²SCAN single point with band energies, 10 runs (6 atoms, 490 k-points, spin-polarised): from 16 s (bands at 81 k-points) to 51 s (bands at 1,287 k-points) on 16 vCPUs (AMD EPYC), summing to 5.2 min.", "BoltzTraP2, band interpolation and Boltzmann transport, 4 runs (6 atoms, 9 bands): from 3 s (81 irreducible k-points) to 13 s (1,287 irreducible k-points) on 4 vCPUs (AMD EPYC), summing to 27 s.", "BoltzTraP2, band interpolation and Boltzmann transport (6 atoms, 9 bands, 3,492 irreducible k-points): 39 s on 32 vCPUs (AMD EPYC).", "Together these used 1.8 vCPU-hours."]}}